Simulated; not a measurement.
{"formula": "CsCuPaSe3", "space_group": "Cmcm", "property": "magnetic ordering temperature, exchange couplings and magnons", "method": {"name": "r²SCAN linear response, with a classical Monte Carlo", "program": "The DFT code and UppASD 6.0.2", "known_error": "Our tests had too few crystals with such spins to give its error."}, "notes": ["The spins are turned slightly, with all the electrons free to relax, and the energy is mapped on E = −Σ J e·e over pairs of unit vectors, so a positive J favours parallel spins.", "The response is on a k-mesh of 40 points, with 252 empty bands and a smearing of 0.05 eV.", "The Curie–Weiss temperature is much rougher than an ordering temperature, and can have the wrong sign where couplings compete.", "With the same couplings, quantum spins S would have mean-field and Curie–Weiss temperatures (S + 1)/S times as large as these classical ones.", "The remaining notes are on the crystal's structure and ground state.", "Few compounds of Pa have been made, so a missing competing phase is likelier than usual.", "A partly filled 5f shell has several states in r²SCAN, and a calculation can end in one that is up to 0.1 eV per atom above the lowest, with another gap and another ranking of the magnetic orders.", "r²SCAN puts the filled 5f levels of protactinium too high and the empty ones too low, so the real gap may be much wider than r²SCAN's.", "With spin–orbit coupling a gap in r²SCAN+rVV10 is usually too narrow, so it needn't be nearer the real one than the gap without.", "r²SCAN+rVV10 can choose the wrong magnetic order, or give one to a crystal that really has none."], "caution": "Some of these results are doubtful; see the notes after them.", "structure": {"cell": {"a": 4.165, "b": 15.676, "c": 10.797}, "sites": [["Cs", "4c", 0, 0.2584, 0.25], ["Cu", "4c", 0, 0.534, 0.25], ["Pa", "4a", 0, 0, 0], ["Se", "4c", 0, 0.9439, 0.25], ["Se", "8f", 0, 0.3808, 0.5608]], "relaxed_in": "r²SCAN+rVV10", "starting_structure": "a calculated one from the Open Quantum Materials Database"}, "values": {"neel_temperature_K": null}, "ground_state": {"method": "r²SCAN+rVV10", "program": "dft", "energy_above_hull_meV_per_atom": 0, "magnetic_order": "antiferromagnetic"}, "notes_on_the_results": {"notes": ["Because of the f moments of Pa, none of the figures below is given as a value.", "In this calculation it is an insulator. Its spins are Pa 1.02 μB, with what they induce around them. Spin–orbit coupling is left out, and the functional describes the f moments of Pa badly, so what follows may be far from the truth.", "The chief couplings in meV, each with the first atom's number of such neighbours and how their spins lie: Pa–Pa −1.09 (2 at 4.16 Å, opposed), −0.97 (2 at 5.40 Å, opposed), +0.14 (4 at 6.82 Å, parallel), −0.16 (2 at 8.33 Å, parallel).", "All of one atom's couplings add up to: Pa +4.39 meV. In such a sum each counts as positive where it favours this order. The model fades them out between 7 and 14 Å, and each sum is of the faded ones, though the chief couplings are given whole. In the model, parallel spins lie 4.2 meV per spin above this order, with the structure held.", "In the model this order is stable against every small turn, so no spiral, canting or other order lies lower.", "In a classical Monte Carlo (UppASD) it orders at 6.4 K, against 17 K in mean field. In one direction its order has next to no stiffness, since its layers or chains are hardly coupled or since couplings cancel, and a lone layer or chain of such spins never quite orders. So the Monte Carlo's figure is only an estimate: the temperature at which the order spreads across the finite sample that was simulated, or across one of its layers. Whether and where the real crystal orders would depend on its anisotropy and on quantum fluctuations, which are left out. The Curie–Weiss temperature is −15 K for these classical spins.", "Magnons, by UppASD's linear spin-wave theory without anisotropy: their band is 10 meV wide, and long waves travel at 5.1 km/s in the fastest direction. The long waves' speed in the slowest direction couldn't be settled.", "In our tests this response put near neighbours' couplings up to about 4 meV too far in favour of the order that it started from. With couplings as weak as these, that can decide whether the order is stable, and raise its temperature and its magnons' energies and speeds.", "The remaining notes are on the crystal's structure and ground state.", "The ground state's moments on protactinium are the spins alone, without the orbital moments that spin–orbit coupling brings. The real moments on protactinium, and their order, may be quite different, or they may vanish.", "The ground state's band edges weren't searched for again with spin–orbit coupling, so its gap with that may be too wide."]}, "run_times": {"this_property": ["r²SCAN single point (24 atoms, 24 k-points, spin-polarised, light settings): 36 s on 16 vCPUs (Intel Xeon).", "r²SCAN single point with exchange couplings (24 atoms, 40 k-points, spin-polarised): 24 min on 32 vCPUs (Intel Xeon).", "UppASD, classical Heisenberg Monte Carlo temperature scan with the model's ground state and spin waves (4 spins and 132 couplings per cell, supercells of some thousands of spins): 27 s on 16 vCPUs (AMD EPYC).", "Together these used 13 vCPU-hours."]}}